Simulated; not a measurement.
{"formula": "CuAuGa", "space_group": "I4mm", "property": "plasma frequency and Fermi velocity", "method": {"name": "r²SCAN", "program": "The DFT code and BoltzTraP2 26.3.1", "known_error": "In our tests on 28 metals, its plasma frequencies missed the measured ones by 13% in the median and were mostly too high, most of all in the magnets Fe and FeSn, at 1.7 and 2.6 times the measured."}, "notes": ["BoltzTraP2 interpolated the bands from 387 irreducible k-points. The sums over the Fermi surface are at 300 K, without spin–orbit coupling. The plasma frequency is Drude's, unscreened. All electrons are taken to have one mean free path λ, which isn't calculated. Correlations that make electrons heavier are left out."], "structure": {"cell": {"a": 3.332, "c": 8.079}, "sites": [["Cu", "2a", 0, 0, 0], ["Au", "2a", 0, 0, 0.3326], ["Ga", "2a", 0, 0, 0.6596]], "relaxed_in": "r²SCAN", "starting_structure": "a calculated one from the Alexandria database"}, "values": {"plasma_frequency_eV": 8.07, "rms_fermi_velocity_1e5_m_per_s": 12.1, "resistivity_times_mean_free_path_1e-16_ohm_m2": 9.32, "lowest_plasma_frequency_eV": 7.76, "highest_plasma_frequency_eV": 8.22, "resistivity_times_mean_free_path_along_best_axis_1e-16_ohm_m2": 9.01, "resistivity_times_mean_free_path_along_worst_axis_1e-16_ohm_m2": 10.0}, "ground_state": {"method": "r²SCAN", "program": "dft", "energy_above_hull_meV_per_atom": 63, "magnetic_order": "none"}, "notes_on_the_results": {"notes": ["The plasma frequency is 8.22 eV in the ab plane and 7.76 along c, with a root mean square of 8.07. On their own k-mesh, these sums have 0.26 states per eV and atom at the Fermi level.", "The resistivity times λ is 9.01 × 10⁻¹⁶ Ω m² in the ab plane and 10.0 along c, with a harmonic mean of 9.32."]}, "run_times": {"this_property": ["r²SCAN single point with band energies, 3 runs (3 atoms, 972 k-points): from 9 s (bands at 153 k-points) to 18 s (bands at 320 k-points) on 4 vCPUs (AMD EPYC), summing to 42 s.", "BoltzTraP2, band interpolation and Boltzmann transport, 2 runs (3 atoms, 3 bands): 8 s (153 irreducible k-points) and 8 s (387 irreducible k-points) on 4 vCPUs (AMD EPYC).", "Together these used 3.9 vCPU-minutes."]}}